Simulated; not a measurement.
{"formula": "CaZnOS", "space_group": "P6_3mc", "property": "relaxed structure and ground state", "method": {"name": "r²SCAN", "program": "VASP 6.6.1", "in_general": "The crystal is relaxed with density functional theory in VASP, a plane-wave PAW code, using r²SCAN, a meta-GGA functional, with spin. DFT starts from a learned potential's guess (PET-MAD or PET-OMat) where that lies near the starting structure, and from the starting structure too where the guess goes far. A few collinear magnetic orders are tried wherever a moment survives, and the relaxation keeps the starting symmetry unless such an order lowers it. All this is at 0 K, for perfectly ordered crystals, without zero-point energy, spin–orbit coupling, a Hubbard U or long-range dispersion forces. VASP gives the energies, forces and stresses, and our own optimiser moves the atoms and the cell, with the stress corrected for the finite cutoff."}, "structure": {"cell": {"a": 3.75, "c": 11.33}, "sites": [["Ca", "2b", "1/3", "2/3", 0], ["Zn", "2a", 0, 0, 0.2289], ["O", "2a", 0, 0, 0.0611], ["S", "2b", "1/3", "2/3", 0.3105]], "relaxed_in": "r²SCAN", "starting_structure": "a calculated one from the Materials Project", "before_relaxation": {"space_group": "P6_3mc", "cell": {"a": 3.779, "c": 11.515}, "sites": [["Ca", "2b", "1/3", "2/3", 0], ["Zn", "2a", 0, 0, 0.2287], ["O", "2a", 0, 0, 0.0609], ["S", "2b", "1/3", "2/3", 0.3107]]}}, "values": {"volume_Å3_per_atom": 17.25, "density_g_per_cm3": 3.7, "formation_energy_eV_per_atom": -2.099, "cohesive_energy_eV_per_atom": 4.42, "band_gap_eV": 3.39, "least_direct_gap_eV": 3.39, "magnetic_order": "none"}, "notes_on_the_results": {"notes": ["Relaxed CaZnOS: space group P6_3mc, 8 atoms in the primitive cell, 17.25 Å³ per atom, 3.70 g/cm³", "Neighbours: Ca has 3 O at 2.27 Å and 3 S at 3.05 Å [CaO₃S₃ octahedron, angles 76 to 111°; 1 more S at 3.52 Å]. Zn has 1 O at 1.90 Å and 3 S at 2.35 Å [ZnOS₃ tetrahedron, angles 106 to 113°]. O has 1 Zn at 1.90 Å and 3 Ca at 2.27 Å. S has 3 Zn at 2.35 Å and 3 Ca at 3.05 Å. The shortest Ca–Zn distance is 3.38 Å, Ca–Ca 3.75 Å and Zn–Zn 3.75 Å.", "Formation energy: −2.099 eV per atom, from fcc Ca (space group Fm-3m), hcp Zn (space group P6_3/mmc), O₂ molecules and orthorhombic S₈ (space group Fddd).", "Magnetism: no moments survive from a start with parallel spins.", "Band gap (r²SCAN): 3.39 eV, direct, at Γ."]}, "run_times": {"this_calculation": ["VASP, r²SCAN single point, 2 runs (8 atoms): 90 s (50 k-points, spin-polarised, light settings) and 1.9 min (192 k-points) on 4 vCPUs (Intel Xeon).", "The learned potential PET-OMat, finite-difference Hessian to precondition DFT's relaxation (8 atoms): 10 s on 4 vCPUs (Intel Xeon).", "VASP, r²SCAN relaxation (8 atoms, 50 k-points, 3 steps): 4.2 min on 4 vCPUs (Intel Xeon).", "VASP, r²SCAN single point with band energies (8 atoms, 72 k-points, bands at 66 k-points): 5.3 min on 4 vCPUs (Intel Xeon).", "Together these used 52 vCPU-minutes."]}}